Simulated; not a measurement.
{"formula": "VMnAlB2", "space_group": "Amm2", "property": "electric field gradients and quadrupole couplings", "method": {"name": "r²SCAN", "program": "dft", "known_error": "In our tests on 74 crystals, none a known magnet or with a U, 83 quadrupole couplings lay typically 10% from the measured ones, but small ones can be far off, and in four salts with nearly degenerate d orbitals Fe's Mössbauer splittings were mostly 1.6 to 3 times too large."}, "notes": ["The gradients are for atoms at rest. Vzz is the tensor's principal value of largest size. A coupling is the size of eQVzz/h, for the isotope's tabulated quadrupole moment Q (Stone, IAEA, INDC(NDS)-0833, 2021). A site's number counts its element's sites in the structure's order.", "The gradients are those of the magnetic state, whose order, uneven filling of the orbitals or slight distortion can give a site a gradient or an asymmetry that the structure's symmetry forbids. Where it makes a site's atoms differ, the largest is given. An NQR line leaves out the hyperfine field of that order, which would split it.", "The remaining notes are on the crystal's structure and ground state.", "r²SCAN can give a metal moments that are too large, or that the real one lacks, and can choose the wrong order."], "caution": "Some of these results are doubtful; see the notes after them.", "structure": {"cell": {"a": 3.072, "b": 2.952, "c": 10.975}, "sites": [["V", "2a", 0, 0, 0], ["Mn", "2a", 0, 0, 0.2934], ["Al", "2b", 0.5, 0, 0.6483], ["B", "2b", 0.5, 0, 0.4427], ["B", "2b", 0.5, 0, 0.8555]], "relaxed_in": "r²SCAN", "starting_structure": "a calculated one from the Open Quantum Materials Database"}, "values": {"sites": {"V": {"Vzz_1e21_V_per_m2": 2.4, "asymmetry": 0.34, "isotope": "51V", "quadrupole_coupling_size_MHz": 3.02, "highest_NQR_line_MHz": 0.64}, "Mn": {"Vzz_1e21_V_per_m2": 0.42, "asymmetry": 0.29, "isotope": "55Mn", "quadrupole_coupling_size_MHz": 3.36, "highest_NQR_line_MHz": 0.991}, "Al": {"Vzz_1e21_V_per_m2": -0.98, "asymmetry": 0.05, "Vzz_axis": "along c (towards a neighbouring B)", "isotope": "27Al", "quadrupole_coupling_size_MHz": 3.49, "highest_NQR_line_MHz": 1.05}, "B1": {"Vzz_1e21_V_per_m2": 0.72, "asymmetry": 0.26, "isotope": "11B", "quadrupole_coupling_size_MHz": 0.711, "highest_NQR_line_MHz": 0.359}, "B2": {"Vzz_1e21_V_per_m2": 0.22, "asymmetry": 0.79, "isotope": "11B", "quadrupole_coupling_size_MHz": 0.217, "highest_NQR_line_MHz": 0.119}}}, "ground_state": {"method": "r²SCAN", "program": "dft", "energy_above_hull_meV_per_atom": 81, "magnetic_order": "antiferromagnetic"}, "notes_on_the_results": {"notes": ["By Löwdin's projections, Al's p orbital along the axis of Vzz holds 0.70 electrons, and the two across it 0.81 each on average. These counts move charge from anions to cations, so they compare only between sites with like neighbours, and to about 0.03 electron. In our tests an imbalance of under 0.2 electron followed the gradient poorly.", "At V, Mn, B1 and B2, a coarser mesh of k-points may change the gradient by up to a quarter, or by 0.04 × 10²¹ V/m² where it is small."]}, "run_times": {"this_property": ["r²SCAN single point with electric field gradients, 2 runs (10 atoms, spin-polarised): 1.9 min (1,944 k-points) and 2.9 min (4,032 k-points) on 16 vCPUs (AMD EPYC).", "r²SCAN single point (10 atoms, 882 k-points, spin-polarised): 76 s on 16 vCPUs (AMD EPYC).", "Together these used 97 vCPU-minutes."]}}